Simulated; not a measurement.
{"formula": "Mn3Ta2O8", "space_group": "I4_1/a", "property": "relaxed structure and ground state", "method": {"name": "vdW-DF2", "program": "VASP 6.6.1", "in_general": "The crystal is relaxed with density functional theory in VASP, a plane-wave PAW code, using vdW-DF2, a nonlocal van der Waals functional, with spin. DFT starts from a learned potential's guess (PET-MAD or PET-OMat) where that lies near the starting structure, and from the starting structure too where the guess goes far. A few collinear magnetic orders are tried wherever a moment survives, and the relaxation keeps the starting symmetry unless such an order lowers it. All this is at 0 K, for perfectly ordered crystals, without zero-point energy, spin–orbit coupling or a Hubbard U. VASP gives the energies, forces and stresses, and our own optimiser moves the atoms and the cell, with the stress corrected for the finite cutoff.", "caveats": ["This functional's exchange is a GGA's, which makes a magnetic insulator's gap far too narrow, or closes it. In our test rev-vdW-DF2 gave NiCl₂ 1.0 eV, where HSE06 gave 4.2."]}, "notes": ["This functional's exchange is a GGA's, which makes a magnetic insulator's gap far too narrow, or closes it. In our test rev-vdW-DF2 gave NiCl₂ 1.0 eV, where HSE06 gave 4.2."], "values": {"volume_Å3_per_atom": 12.93, "density_g_per_cm3": 6.47, "formation_energy_eV_per_atom": -2.528, "band_gap_eV": 1.45, "least_direct_gap_eV": 1.56, "magnetic_order": "antiferromagnetic", "net_spin_moment_μB_per_formula_unit": 0.0, "largest_atomic_spin_moment_μB": 4.12}, "structure": {"origin_choice": 2, "cell": {"a": 11.61, "c": 9.977}, "sites": [["Mn", "4a", 0, 0.25, 0.125], ["Mn", "4b", 0, 0.25, 0.625], ["Mn", "16f", 0.1097, 0.0658, 0.3868], ["Ta", "16f", 0.0792, 0.0549, 0.8675], ["O", "16f", 0.0373, 0.3946, 0.0174], ["O", "16f", 0.0482, 0.3689, 0.4653], ["O", "16f", 0.064, 0.4542, 0.7558], ["O", "16f", 0.1736, 0.4586, 0.2482]], "relaxed_in": "vdW-DF2", "starting_structure": "a measured one from the Crystallography Open Database", "before_relaxation": {"space_group": "I4_1/a", "origin_choice": 2, "cell": {"a": 11.213, "c": 9.772}, "sites": [["Mn", "4a", 0, 0.25, 0.125], ["Mn", "4b", 0, 0.25, 0.625], ["Mn", "16f", 0.1206, 0.0479, 0.4031], ["Ta", "16f", 0.0776, 0.0562, 0.8703], ["O", "16f", 0.0371, 0.3971, 0.0187], ["O", "16f", 0.0491, 0.379, 0.4598], ["O", "16f", 0.0589, 0.4478, 0.7507], ["O", "16f", 0.1828, 0.4632, 0.2421]]}}, "measured": ["Measured at 100 K: a = 11.213 Å and c = 9.772 Å (Rickert et al., Inorganic Chemistry, 2015; COD 4343261). The relaxed volume is 9.5% larger. In the measured cell, the relaxed fractional coordinates put every atom within 0.29 Å of its measured place. One Mn atom's 5 nearest O in the measured crystal lie at a mean of 2.23 Å, and in the relaxed one the same atoms lie at a mean of 2.39 Å. Either the calculation or the measurement may be at fault, since published coordinates are often much less sure than the cell."], "notes_on_the_results": {"notes": ["Relaxed Mn₃Ta₂O₈: space group I4_1/a, 52 atoms in the primitive cell, 12.93 Å³ per atom, 6.47 g/cm³", "Neighbours: Mn1 has 4 O at 2.04 Å [MnO₄ tetrahedron, angles 106 to 116°]. Mn2 has 8 O (4 at 2.18 and 4 at 2.81 Å). Mn3 has 7 O (4 at 2.00 to 2.33 and 3 at 2.81 to 2.91 Å). Ta has 6 O at 1.95 to 2.24 Å [TaO₆ octahedron, uneven bonds, angles 74 to 102°]. O1 has 2 Mn at 2.04 and 2.33 Å and 2 Ta at 2.10 and 2.24 Å. O2 has 1 Ta at 1.95 Å and 3 Mn (1 at 2.13, 1 at 2.18 and 1 at 2.81 Å). O3 has 3 Mn (1 at 2.00, 1 at 2.07 and 1 at 2.81 Å) and 1 Ta at 2.00 Å. O4 has 2 Ta at 1.95 and 2.03 Å (152° apart) and 2 Mn at 2.87 and 2.91 Å. The shortest Mn–Ta distance is 3.21 Å, Mn–Mn 3.44 Å and Ta–Ta 3.46 Å.", "Formation energy: −2.528 eV per atom, from antiferromagnetic γ-Mn (space group I4/mmm, not its usual form), bcc Ta (space group Im-3m) and O₂ molecules.", "Magnetism: antiferromagnetic, with no net moment. Spins are opposed in all of the Mn2–Mn3 pairs at 3.44 Å and in all of the Mn3–Mn3 pairs at 3.56 Å. The spins form alternating (001) layers, 2.5 Å apart. The moments within atomic spheres, whose radii are about 0.4 of each atom's shortest bond and so grow with it, are Mn1 ±3.83, Mn2 ±4.12, Mn3 ±3.85 μB. A doubled cell would be over our limit of 80 atoms, so spins that are one cell apart were parallel in every start.", "This is the lowest state found from 15 collinear starts. On one structure close to the final one, rougher runs with fewer k-points give the states these energies in meV per Mn, by the share of pairs that are opposed: this order (all of Mn2–Mn3 at 3.44 Å, all of Mn3–Mn3 at 3.56 Å and all of Mn1–Mn3 at 3.61 Å), −78; none of Mn2–Mn3 at 3.44 Å, all of Mn3–Mn3 at 3.56 Å and all of Mn1–Mn3 at 3.61 Å, −70; all of Mn2–Mn3 at 3.44 Å, all of Mn3–Mn3 at 3.56 Å and none of Mn1–Mn3 at 3.61 Å, −66; parallel, 0. With each relaxed and with the full k-points, this state lies 71 meV per Mn below parallel spins. The list leaves out further states, from −45 up.", "Band gap (vdW-DF2): 1.45 eV, indirect, from the zone-boundary point k = (0.5, 0, 0.5) to Γ. The least direct gap is 1.56 eV, at Γ. Here k is in the reciprocal axes of the conventional cell."]}, "run_times": {"this_calculation": ["The learned potential PET-OMat, first guess at the structure, which DFT may not use (52 atoms): 11 s on 4 vCPUs (Intel Xeon).", "VASP, vdW-DF2 single point, 18 runs (52 atoms, spin-polarised): from 6.5 min (2×2×2 k-mesh, light settings) to 31 min (3×3×3 k-mesh, light settings) on 32 vCPUs, summing to 4.2 h.", "The learned potential PET-OMat, finite-difference Hessian to precondition DFT's relaxation, 2 runs (52 atoms): 17 to 24 s each on 4 vCPUs (AMD EPYC).", "VASP, vdW-DF2 relaxation, 2 runs (52 atoms, 2×2×2 k-mesh, spin-polarised): 2.3 h (7 steps) and 3.1 h (13 steps) on 32 vCPUs (AMD EPYC).", "VASP, vdW-DF2 single point with band energies (52 atoms, 3×3×3 k-mesh, bands at 54 k-points, spin-polarised): 4.1 h on 32 vCPUs (AMD EPYC).", "Together these used 435 vCPU-hours."]}}